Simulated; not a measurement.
{"formula": "BaCuScSeS2", "space_group": "Cmcm", "property": "surface energy and band edges", "of": {"face": "(0 1 1)", "termination": "Cu, with SeS at 0.85 Å beneath it as cut"}, "method": {"name": "r²SCAN on a slab, with HSE06 for the band edges that are marked so", "program": "dft", "known_error": "In our tests on ten faces, ionisation energies were on average 0.4 eV off in HSE06 and 0.8 in r²SCAN, and up to 1.1 and 1.7 too low (MgO), and seven faces' affinities 0.3 and 0.4 eV off on average, and up to 0.9 and 1.2; the surface energy is untested."}, "notes": ["The band edges are the crystal's own, and leave out the face's states in the gap.", "The cut isn't flat, but goes round some atoms.", "The cut breaks 9.0 Ba–S (3.23 to 3.58 Å), 3.0 Cu–S (2.29 Å) and 3.0 Sc–Se (2.69 Å) bonds per nm², besides 6.0 Cu–Sc (3.23 Å) contacts, for the two new faces together.", "The slab is bare and stoichiometric. A learned potential (PET-OMat) chose its cut and starting positions, from which r²SCAN relaxed it, with its middle held. A reconstruction may have been missed.", "The remaining notes are on the crystal's structure and ground state.", "r²SCAN puts Cu's and Ag's filled d levels too high, so such a compound's gap is typically 0.6 to 1.1 eV too narrow, and can close."], "structure": {"cell": {"a": 3.945, "b": 13.688, "c": 10.054}, "sites": [["Ba", "4c", 0, 0.2446, 0.25], ["Cu", "4c", 0, 0.5342, 0.25], ["Sc", "4a", 0, 0, 0], ["Se", "4c", 0, 0.9292, 0.25], ["S", "8f", 0, 0.3768, 0.5571]], "relaxed_in": "r²SCAN", "starting_structure": "a calculated one from the Open Quantum Materials Database", "slab": {"atoms": 60, "thickness_A": 20.3, "surface_cell": {"a": 3.95, "b": 16.98, "gamma": 90.0}}}, "values": {"surface_energy_J_per_m2": 0.55, "ionisation_energy_eV": 5.04, "electron_affinity_eV": 4.06, "ionisation_energy_hse06_eV": 5.51, "electron_affinity_hse06_eV": 3.9, "gap_at_face_eV": 0.53, "filled_surface_states_above_valence_top_eV": 0.44, "tensile_surface_stress_averaged_over_directions_N_per_m": 1.0, "outer_atoms_move_out_from_slab_middle_A": {"Cu": -0.34}}, "ground_state": {"method": "r²SCAN", "program": "dft", "energy_above_hull_meV_per_atom": 27, "magnetic_order": "none"}, "run_times": {"this_property": ["The learned potential PET-OMat, first guess at the structure, which DFT may not use (12 atoms): 13 s on 4 vCPUs (AMD EPYC).", "The learned potential PET-OMat, screening and relaxations of candidate slabs, 3 runs (at most 128 atoms): from 54 s (1 face) to 4.2 min (13 faces) on 16 vCPUs, summing to 6.2 min.", "r²SCAN relaxation in a fixed cell, 6 runs (cell with vacuum): from 30 s (48 atoms, 9 k-points, 5 steps) to 96 s (60 atoms, 12 k-points, 5 steps) on 16 vCPUs, summing to 6.1 min.", "r²SCAN single point, 8 runs (cell with vacuum): from 16 s (48 atoms, 4 k-points) to 2.4 min (72 atoms, 12 k-points) on 16 vCPUs, summing to 6.8 min.", "r²SCAN single point, 4 runs: from 14 s to 26 s (both of those: 12 atoms, 144 k-points) on 4 vCPUs (AMD EPYC), summing to 76 s.", "r²SCAN single point with band energies, 3 runs (cell with vacuum): from 79 s (72 atoms, 12 k-points, bands at 12 k-points) to 3.4 min (60 atoms, 16 k-points, bands at 21 k-points) on 16 vCPUs, summing to 7.4 min.", "r²SCAN single point with band energies, 2 runs (12 atoms, bands at 1 k-point): 9 s (81 k-points) and 9 s (96 k-points) on 4 vCPUs (AMD EPYC).", "HSE06 single point with band energies (12 atoms, 81 k-points, bands at 1 k-point): 19 s on 16 vCPUs (AMD EPYC).", "HSE06 single point, 3 runs (cell with vacuum): from 83 s (36 atoms, 5 k-points) to 5.2 min (72 atoms, 4 k-points) on 16 vCPUs, summing to 8.9 min.", "Together these used 9.7 vCPU-hours.", "These runs were for 3 cuts of its faces together."]}}